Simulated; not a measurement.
{"formula": "CaSc2O4", "space_group": "Cmcm", "property": "point defect", "of": {"defect": "Ca on Sc's site"}, "method": {"name": "HSE06 supercell at one k-point, with the atoms held where r²SCAN left them after a search in PBEsol, and corrected for its size", "program": "VASP 6.6.1, with our DFT code for the band gap and the permittivities, and pydefect 0.10.1 for the correction", "known_error": "This sort of defect wasn't checked systematically, but donors' levels deeper than 0.1 eV were 0.3 eV from measured ones on average, and anion vacancies' 0.5 eV; it binds localised holes less deeply than our study in r²SCAN, by up to 2 eV in the widest gaps."}, "notes": ["Charges from +1 to −1 were calculated, in a supercell of 98 atoms whose images lie 10.3 Å apart. There, at one mean-value k-point, away from Γ, VASP relaxed ten defect structures with PBEsol, and then, with r²SCAN, the best at each charge that the defect held. A relaxation stops, often at its first step in the second functional, once it is predicted to gain under 4 meV more in the first or 8 meV in the second, and that gain is counted. One that runs out of steps may have up to 50 meV left. The size correction (after Kumagai and Oba) uses a static permittivity of 18 to 23 by axis.", "Only the nearest neighbours are listed, so longer bonds may be left out.", "The remaining notes are on the crystal's structure and ground state.", "The gap in r²SCAN is typically 20 to 30% too narrow, by our tests."], "caution": "Some of these results are doubtful; see the notes after them.", "values": {"host_band_gap_eV": 4.49, "stable_charges": [0, -1], "further_charges_may_be_stable": true, "transition_levels": [{"charges": "0/-1", "above_valence_band_eV": null, "below_conduction_band_eV": null}]}, "structure": {"cell": {"a": 3.111, "b": 10.277, "c": 10.363}, "sites": [["Ca", "4c", 0, 0.1121, 0.25], ["Sc", "8f", 0, 0.3663, 0.0724], ["O", "4a", 0, 0, 0], ["O", "4c", 0, 0.4505, 0.25], ["O", "8f", 0, 0.2657, 0.61]], "relaxed_in": "r²SCAN", "starting_structure": "a calculated one from the Alexandria database"}, "ground_state": {"method": "r²SCAN", "program": "our DFT code", "energy_above_hull_meV_per_atom": 16, "magnetic_order": "none"}, "notes_on_the_results": {"notes": ["VASP then ran HSE06 on two of the defect's structures and on the perfect cell, with the atoms held. Those are the states that were stable in r²SCAN or might become so, and the hybrid hasn't tested any other charge. The valence-band top is the perfect cell's highest level, moved by r²SCAN's step from its k-point to the true top, and the gap of 4.5 eV is HSE06's by our DFT code.", "As the Fermi level rises through the gap, the defect's charge goes from 0 to −1. (0/−1) isn't settled: at a charge of 0, the study in r²SCAN, with self-interaction taken out, traps its hole, and the hybrid binds it less than that study does, and by under 0.6 eV if at all, on a structure from that study. It isn't known whether the defect can turn positive.", "Counting from the valence-band top, the study from r²SCAN's energies, in the same gap, has (0/−1) at 0.86 eV. That study's energy at a charge of 0 isn't plain r²SCAN's, whose self-interaction tends to spread a carrier. The trapped hole's energy is taken from its orbital, as calculated in the same structure without that carrier.", "At a charge of −1, it has 6 O at 2.19 to 2.32 Å, where Sc had 6 O at 2.03 to 2.21 Å.", "With self-interaction taken out, the study in r²SCAN traps a hole 0.86 eV from the valence-band top, at a charge of 0. Methods can differ by half an eV or more on such a carrier, even on one structure.", "These further numbers aren't settled. A state at a charge of 0 isn't counted, since a carrier is bound less than in r²SCAN with its self-interaction taken out. If it is counted, then by HSE06's own states, at 0 and −1, (0/−1) lies 0.52 eV above the valence-band top.", "No starting structure put a second hole into the first one's distortion, so a state with two may lie lower than any here, which would deepen its level or add one.", "HSE06 often makes so wide a gap too narrow, by a few tenths of an eV or, in the widest, by over 2 eV, so levels may lie further from one edge or both than is given, and one just inside the true gap may be missed.", "The remaining notes are on the crystal's structure and ground state.", "The crystal lies 16 meV per atom above another structure of this formula, a measured one (COD 1528585) in space group Pnma."]}, "run_times": {"this_property": ["Our DFT code, r²SCAN single point (14 atoms, 80 k-points): 13 s on 4 vCPUs (AMD EPYC).", "Our DFT code, HSE06 single point (14 atoms, 48 k-points): 42 s on 16 vCPUs (AMD EPYC).", "Our DFT code, r²SCAN single point with band energies (14 atoms, 108 k-points, bands at 4 k-points): 12 s on 4 vCPUs (AMD EPYC).", "Our DFT code, r²SCAN DFPT Γ-point phonons, permittivity and Born charges with their ground state (14 atoms, 80 k-points, further k-points of its own for the field's response): 26 s on 16 vCPUs (AMD EPYC).", "pydefect, finite-size charge corrections, 17 runs: 2 to 4 s each on 4 vCPUs (AMD EPYC), summing to 41 s.", "Its runs, timed or not, include those on the perfect crystal, and the semilocal search for the defect's structures."]}}